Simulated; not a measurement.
{"formula": "CsBaF3", "space_group": "C2/c", "property": "spin–orbit splittings at the band edges", "method": {"name": "r²SCAN with spin–orbit coupling", "program": "dft", "known_error": "In our tests on 11 semiconductors with no atom heavier than tellurium, r²SCAN's split-off energies were typically 5% under the measured ones (in Carrier and Wei, arXiv:cond-mat/0403409), while its gaps are usually too narrow, and its spin splittings have had only one test against measurement (Sakano et al., arXiv:1205.3005)."}, "notes": ["The bands, and so the gap, were made self-consistent with spin–orbit coupling, with no atom moved.", "The crystal has an inversion, which with time reversal keeps every level twofold, so no band's spins are split.", "The remaining notes are on the crystal's structure and ground state.", "The gap of a halide in r²SCAN is typically 25 to 35% too narrow, by our tests."], "caution": "Some of these results are doubtful; see the notes after them.", "values": {"r²SCAN_gap_without_the_coupling_eV": 6.42, "r²SCAN_gap_with_the_coupling_eV": 6.33, "valence_top_at": "Γ", "conduction_bottom_at": "Γ", "valence_spin_splitting_meV": 0, "valence_spin_splitting_coefficient_α_eV_Å": 0, "conduction_spin_splitting_meV": 0, "conduction_spin_splitting_coefficient_α_eV_Å": 0}, "structure": {"cell": {"a": 12.211, "b": 7.053, "c": 12.137, "beta": 108.76}, "sites": [["Cs", "8f", 0.1344, 0.2194, 0.633], ["Ba", "4c", 0.25, 0.25, 0], ["Ba", "4e", 0, 0.2578, 0.25], ["F", "8f", 0.0758, 0.2238, 0.0757], ["F", "8f", 0.148, 0.4802, 0.8358], ["F", "8f", 0.1613, 0.0213, 0.3562]], "relaxed_in": "r²SCAN", "starting_structure": "a calculated one from the Alexandria database"}, "ground_state": {"method": "r²SCAN", "program": "dft", "energy_above_hull_meV_per_atom": 59, "magnetic_order": "none"}, "notes_on_the_results": {"notes": ["Without the coupling, the valence edge at Γ has three levels within 108 meV. With it, the second pair of levels there lies 77 meV lower than the first, and the third 317 meV lower. The closest fit to one threefold level has a split-off energy of 266 meV. That doesn't count as a value, since without the coupling another level lies only 153 meV beyond them, and may be among those pairs.", "Without the coupling, the conduction edge isn't a threefold level that lies clear of the other bands, so it gets no split-off energy.", "The remaining notes are on the crystal's structure and ground state.", "Learned potentials relaxed some other structures of this formula and put them higher, and DFT didn't calculate them, so one may still be lower."]}, "run_times": {"this_property": ["r²SCAN+SOC single point with band energies (20 atoms, 24 k-points, with a search for the band edges over many further k-points): 52 s on 16 vCPUs (Intel Xeon)."]}}